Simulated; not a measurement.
{"formula": "Sr3TlBi2", "space_group": "Immm", "property": "optical response and colour of a metal", "method": {"name": "r²SCAN+rVV10", "program": "dft", "known_error": "In our tests on 21 metals, its reflectance near 633 nm missed the measured one by 4 percentage points in the median, but by 19 to 28 in copper, TiN and AuAl₂, and in an earlier test by 38 in VN."}, "notes": ["The spectrum is that of independent particles, without local fields or spin–orbit coupling. The free electrons' damping isn't calculated, but taken as 0.1 eV. The transitions between bands are smeared by 0.1 eV, and their lifetimes, which would smooth peaks and dips, are left out.", "A reflectance is a flat surface's at normal incidence, and the colour is that of its mirror reflection in daylight. They and ε are means over polarisations. The film is free-standing and has that mean ε, and the sunlight is AM1.5G. The sphere is far smaller than the wavelength, and a value for a range is a mean over photon energy. The dip is the lowest clear local minimum from 390 to 750 nm, and its place is only rough.", "The lowest plasmon is taken as the first energy at which ε₁ rises through zero with an ε₂ under 2, or under 5 if that zero is sharp. The strongest peak of energy loss can lie far higher. Over 8 eV ε₁ often grazes zero, so the plasmon can be many eV wide, and another zero could have counted. Its energy hasn't been tested against measurement."], "caution": "Some of these results are doubtful; see the notes after them.", "structure": {"cell": {"a": 4.664, "b": 5.082, "c": 18.181}, "sites": [["Sr", "2a", 0, 0, 0], ["Sr", "4j", 0.5, 0, 0.3265], ["Tl", "2c", 0.5, 0.5, 0], ["Bi", "4j", 0.5, 0, 0.1394]], "relaxed_in": "r²SCAN+rVV10", "starting_structure": "a guess, made by putting other elements into another crystal's structure, and relaxing or resizing it with learned potentials"}, "values": {"unscreened_plasma_energy_of_free_electrons_eV": 1.96, "least_unscreened_plasma_energy_over_polarisations_eV": 0.54, "polarisation_of_plasmon_and_onset": "along a", "lowest_plasmon_eV": 11.11, "interband_onset_eV": 0.34, "reflectance_percent": {"450 nm": 49, "550 nm": 47, "633 nm": 51, "650 nm": 51}, "permittivity_at_633_nm": {"ε1": 7.1, "ε2": 25}, "dip_in_reflectance": {"wavelength_nm": 570, "reflectance_percent": 47}, "interband_ε2": {"0.5 eV": 2.4, "0.75 eV": 4.1, "1 eV": 3.6, "1.25 eV": 6.4, "1.5 eV": 9.1, "2 eV": 24, "3 eV": 10, "5 eV": 6.1}, "colour_CIELAB": {"L*": 75, "a*": 2, "b*": -1, "C*": 2}, "sunlight_absorbed_by_an_opaque_piece_percent": 55, "daylight_through_a_10_nm_film_percent": 22, "width_of_hyperbolic_range_eV": 0.53, "absorption_of_a_small_sphere_in_water_um2_per_um3": {"400 to 700 nm": 14, "700 to 1350 nm": 4.1}, "mean_interband_ε2_from_800_to_2500_nm": 5.1}, "ground_state": {"method": "r²SCAN+rVV10", "program": "dft", "energy_above_hull_meV_per_atom": 2, "magnetic_order": "none"}, "notes_on_the_results": {"notes": ["The free electrons' plasma energy is 1.96 eV (3.3 along a, 0.7 along b and 0.5 along c). The plasmon is given for light polarised along a, where the crystal conducts best. That polarisation's ε₁ first rises through zero at 1.05 eV, but with an ε₂ of 3.7 that is too damped to count as a plasmon. With such a loss a zero counts only if its width is under a fifth of its energy, and this one's width is 0.29 eV, which depends on the assumed damping. The lowest zero that is sharp, or has little loss, is the plasmon at 11.11 eV.", "Up to 8 eV, the mean ε₂ of the transitions between bands has a local peak of 27 at 1.9 eV. For light polarised along a, the ε₂ of the transitions between bands first reaches 1 at 0.34 eV. A clear window, in which it stays under 1 just above the plasmon, is looked for only where the plasmon lies under 5 eV.", "At 633 nm, by axis, ε is 4.3 + 9.0i along a, 1.4 + 34i along b and 16 + 34i along c. Depending on the polarisation, it reflects 35% along a, 61% along b and 57% along c, a contrast of 27 points by the unrounded values.", "Between 0.5 and 5 eV, a small sphere of it in water absorbs with its most prominent peak at 0.96 eV, where its cross-section for each volume is 7.6 μm² per μm³ and ε is −2.4 + 4.5i for the polarisation that absorbs most. By 5 eV that cross-section has risen further, to 75. The sphere's plasmon needs ε₁ near −3.5 and a small ε₂.", "From 0.3 eV, the lowest energy that is looked at, to 0.83 eV the crystal is hyperbolic: ε₁ is negative for one polarisation and positive for another, and in both larger in size than ε₂. The loss matters least at 0.36 eV, where ε is −60 + 23i along a, 16 + 1.2i along b and 16 + 0.65i along c. Its upper end is set by the negative ε₁, and just beyond it ε is −6.4 + 6.4i along a.", "Its free electrons move almost only along one direction. Such a metal often opens a gap by a Peierls distortion, which needs a larger cell or less symmetry than the relaxation allows.", "The remaining notes are on the crystal's structure and ground state.", "Spin–orbit coupling takes the ground state's density of states at the Fermi level from 0.13 to 0.25 per eV per atom."]}, "run_times": {"this_property": ["r²SCAN+rVV10 single point with independent-particle optics (6 atoms, 320 k-points, 160-point k-mesh for the optics, 110 bands, k·p interpolation between the k-points): 1.8 min on 4 vCPUs (Intel Xeon)."]}}